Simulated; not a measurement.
{"formula": "Pb2OF2", "space_group": "P4_2/nmc", "property": "infrared spectrum", "method": {"name": "r²SCAN, from the harmonic vibrations at Γ and the Born charges", "program": "dft", "known_error": "In our tests of r²SCAN on 200 measured infrared and Raman lines of 41 crystals, half of the frequencies were within 1.6% and nine in ten within 7%, soft ones worst, but no intensity was compared with a measurement."}, "notes": ["By symmetry, the optical modes are 4A1g + 5B1g + 2B2g + 8Eg, seen in Raman spectra alone; 4A2u + 7Eu, seen in infrared spectra alone; and 2A1u + 3A2g + 3B1u + 4B2u, seen in neither.", "Only a few kinds of bond are examined in naming a mode's motion, so it may also stretch others.", "The lines are at their harmonic, transverse frequencies. Stability away from Γ wasn't calculated. Intensities are areas, averaged over directions and for a mole of the formula as it's written. A relative one has the largest as 100, and is null where symmetry forbids the line. Brackets give the direction of the field that is absorbed. Only the main shares of the kinetic energy are given.", "The values leave out spin–orbit coupling.", "The remaining notes are on the crystal's structure and ground state.", "The gap in r²SCAN is typically 20 to 30% too narrow, by our tests.", "With spin–orbit coupling a gap in r²SCAN is usually too narrow, so it needn't be nearer the real one than the gap without."], "caution": "The crystal's structure or ground state is in some doubt; see the notes after the results.", "values": {"infrared_active_lines": 11, "strongest_line_cm-1": 253, "its_intensity_km_per_mol": 607, "total_intensity_km_per_mol": 2351, "highest_polar_longitudinal_frequency_cm-1": 494, "lines": [{"frequency_cm-1": 29, "symmetry": "A1u", "relative_intensity": null, "raman_active": false, "kinetic_energy": "Pb 84%, F 16%"}, {"frequency_cm-1": 49, "symmetry": "A1g", "relative_intensity": null, "raman_active": true, "kinetic_energy": "Pb 96%"}, {"frequency_cm-1": 54, "symmetry": "Eg", "relative_intensity": null, "raman_active": true, "kinetic_energy": "Pb 98%"}, {"frequency_cm-1": 57, "symmetry": "A2g", "relative_intensity": null, "raman_active": false, "kinetic_energy": "Pb 92%"}, {"frequency_cm-1": 60, "symmetry": "B1u", "relative_intensity": null, "raman_active": false, "kinetic_energy": "Pb 92%"}, {"frequency_cm-1": 67, "symmetry": "Eg", "relative_intensity": null, "raman_active": true, "kinetic_energy": "Pb 95%"}, {"frequency_cm-1": 69, "symmetry": "Eu (⊥ c)", "relative_intensity": 6, "raman_active": false, "kinetic_energy": "Pb 90%"}, {"frequency_cm-1": 76, "symmetry": "Eu (⊥ c)", "relative_intensity": 7, "raman_active": false, "kinetic_energy": "Pb 73%, F 26%"}, {"frequency_cm-1": 83, "symmetry": "B1g", "relative_intensity": null, "raman_active": true, "kinetic_energy": "Pb 96%"}, {"frequency_cm-1": 96, "symmetry": "B2u", "relative_intensity": null, "raman_active": false, "kinetic_energy": "Pb 93%"}, {"frequency_cm-1": 100, "symmetry": "Eg", "relative_intensity": null, "raman_active": true, "kinetic_energy": "Pb 93%"}, {"frequency_cm-1": 101, "symmetry": "A2u (∥ c)", "relative_intensity": 48, "raman_active": false, "kinetic_energy": "F 80%, Pb 19%"}, {"frequency_cm-1": 107, "symmetry": "A2g", "relative_intensity": null, "raman_active": false, "kinetic_energy": "F 92%"}, {"frequency_cm-1": 108, "symmetry": "Eu (⊥ c)", "relative_intensity": 28, "raman_active": false, "kinetic_energy": "F 64%, Pb 34%"}, {"frequency_cm-1": 111, "symmetry": "B1u", "relative_intensity": null, "raman_active": false, "kinetic_energy": "F 92%"}, {"frequency_cm-1": 115, "symmetry": "B1g", "relative_intensity": null, "raman_active": true, "kinetic_energy": "Pb 97%"}, {"frequency_cm-1": 125, "symmetry": "A1u", "relative_intensity": null, "raman_active": false, "kinetic_energy": "F 84%, Pb 16%"}, {"frequency_cm-1": 129, "symmetry": "B2g", "relative_intensity": null, "raman_active": true, "kinetic_energy": "Pb 97%"}, {"frequency_cm-1": 132, "symmetry": "Eg", "relative_intensity": null, "raman_active": true, "kinetic_energy": "F 88%"}, {"frequency_cm-1": 133, "symmetry": "A1g", "relative_intensity": null, "raman_active": true, "kinetic_energy": "Pb 84%"}, {"frequency_cm-1": 135, "symmetry": "B2u", "relative_intensity": null, "raman_active": false, "kinetic_energy": "Pb 99%"}, {"frequency_cm-1": 139, "symmetry": "A2u (∥ c)", "relative_intensity": 0, "raman_active": false, "kinetic_energy": "Pb 84%"}, {"frequency_cm-1": 152, "symmetry": "Eu (⊥ c)", "relative_intensity": 38, "raman_active": false, "kinetic_energy": "F 92%"}, {"frequency_cm-1": 159, "symmetry": "B1g", "relative_intensity": null, "raman_active": true, "kinetic_energy": "F 95%"}, {"frequency_cm-1": 160, "symmetry": "A1g", "relative_intensity": null, "raman_active": true, "kinetic_energy": "F 85%"}, {"frequency_cm-1": 160, "symmetry": "Eg", "relative_intensity": null, "raman_active": true, "kinetic_energy": "F 97%"}, {"frequency_cm-1": 171, "symmetry": "Eu (⊥ c)", "relative_intensity": 73, "raman_active": false, "kinetic_energy": "F 64%, O 34%"}, {"frequency_cm-1": 179, "symmetry": "B2g", "relative_intensity": null, "raman_active": true, "kinetic_energy": "F 97%"}, {"frequency_cm-1": 182, "symmetry": "B1u", "relative_intensity": null, "raman_active": false, "kinetic_energy": "F 100%"}, {"frequency_cm-1": 241, "symmetry": "Eg", "relative_intensity": null, "raman_active": true, "kinetic_energy": "F 95%"}, {"frequency_cm-1": 241, "symmetry": "A2g", "relative_intensity": null, "raman_active": false, "kinetic_energy": "F 100%"}, {"frequency_cm-1": 243, "symmetry": "B2u", "relative_intensity": null, "raman_active": false, "kinetic_energy": "F 89%"}, {"frequency_cm-1": 253, "symmetry": "A2u (∥ c)", "relative_intensity": 100, "raman_active": false, "kinetic_energy": "O 48%, F 47%", "motion": "stretches Pb–O"}, {"frequency_cm-1": 253, "symmetry": "B1g", "relative_intensity": null, "raman_active": true, "kinetic_energy": "F 97%"}, {"frequency_cm-1": 292, "symmetry": "Eg", "relative_intensity": null, "raman_active": true, "kinetic_energy": "O 88%", "motion": "stretches Pb–O"}, {"frequency_cm-1": 294, "symmetry": "A1g", "relative_intensity": null, "raman_active": true, "kinetic_energy": "O 89%", "motion": "stretches Pb–O"}, {"frequency_cm-1": 309, "symmetry": "Eu (⊥ c)", "relative_intensity": 0, "raman_active": false, "kinetic_energy": "O 70%, F 29%", "motion": "stretches Pb–O"}, {"frequency_cm-1": 316, "symmetry": "A2u (∥ c)", "relative_intensity": 13, "raman_active": false, "kinetic_energy": "F 52%, O 45%", "motion": "stretches Pb–O"}, {"frequency_cm-1": 450, "symmetry": "Eu (⊥ c)", "relative_intensity": 74, "raman_active": false, "kinetic_energy": "O 88%", "motion": "stretches Pb–O"}, {"frequency_cm-1": 453, "symmetry": "Eg", "relative_intensity": null, "raman_active": true, "kinetic_energy": "O 91%", "motion": "stretches Pb–O"}, {"frequency_cm-1": 461, "symmetry": "B1g", "relative_intensity": null, "raman_active": true, "kinetic_energy": "O 95%", "motion": "stretches Pb–O"}, {"frequency_cm-1": 482, "symmetry": "B2u", "relative_intensity": null, "raman_active": false, "kinetic_energy": "O 94%", "motion": "stretches Pb–O"}]}, "structure": {"origin_choice": 2, "cell": {"a": 8.199, "c": 5.726}, "sites": [["Pb", "8g", 0.25, 0.0263, 0.0575], ["O", "4d", 0.25, 0.25, 0.3362], ["F", "8f", 0.5387, 0.4613, 0.25]], "relaxed_in": "r²SCAN", "starting_structure": "a measured one from the Crystallography Open Database"}, "ground_state": {"method": "r²SCAN", "program": "dft", "energy_above_hull_meV_per_atom": 0, "magnetic_order": "none"}, "notes_on_the_results": {"notes": ["The Born charges, as means over directions and each element's atoms, are 2.91 for Pb, −2.50 for O and −1.66 for F. A line's dipole needn't follow from the mean Born charges, since their principal values run from −3.03 to −1.79 for O and from −2.34 to −1.27 for F.", "The remaining notes are on the crystal's structure and ground state.", "Learned potentials relaxed some other structures of this formula and put them higher, and DFT didn't calculate them, so one may still be lower."]}, "run_times": {"this_property": ["r²SCAN DFPT Γ-point phonons, permittivity and Born charges with their ground state (20 atoms, 24 k-points, further k-points of its own for the field's response): 42 s on 16 vCPUs (AMD EPYC)."]}}